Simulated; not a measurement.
{"formula": "Ag3AuSe2", "space_group": "I4_132", "property": "infrared spectrum", "method": {"name": "r²SCAN, from the harmonic vibrations at Γ and the Born charges", "program": "dft", "known_error": "In our tests of r²SCAN on 200 measured infrared and Raman lines of 41 crystals, half of the frequencies were within 1.6% and nine in ten within 7%, soft ones worst, but no intensity was compared with a measurement."}, "notes": ["Only a few kinds of bond are examined in naming a mode's motion, so it may also stretch others.", "The lines are at their harmonic, transverse frequencies. Stability away from Γ wasn't calculated. Intensities are areas, averaged over directions and for a mole of the formula as it's written. A relative one has the largest as 100, and is null where symmetry forbids the line. Only the main shares of the kinetic energy are given.", "The values leave out spin–orbit coupling.", "The remaining notes are on the crystal's structure and ground state.", "r²SCAN puts Cu's and Ag's filled d levels too high, so such a compound's gap is typically 0.6 to 1.1 eV too narrow, and can close."], "caution": "The crystal's structure or ground state is in some doubt; see the notes after the results.", "values": {"infrared_active_lines": 9, "strongest_line_cm-1": 104, "its_intensity_km_per_mol": 443, "total_intensity_km_per_mol": 683, "highest_polar_longitudinal_frequency_cm-1": 214, "lines": [{"frequency_cm-1": 30, "symmetry": "E", "relative_intensity": null, "raman_active": true, "kinetic_energy": "Ag 59%, Au 25%, Se 15%"}, {"frequency_cm-1": 31, "symmetry": "T1", "relative_intensity": 2, "raman_active": false, "kinetic_energy": "Au 53%, Se 37%"}, {"frequency_cm-1": 34, "symmetry": "T2", "relative_intensity": null, "raman_active": true, "kinetic_energy": "Au 50%, Ag 38%"}, {"frequency_cm-1": 35, "symmetry": "A2", "relative_intensity": null, "raman_active": false, "kinetic_energy": "Au 59%, Se 40%"}, {"frequency_cm-1": 38, "symmetry": "T1", "relative_intensity": 2, "raman_active": false, "kinetic_energy": "Ag 60%, Se 39%"}, {"frequency_cm-1": 51, "symmetry": "T1", "relative_intensity": 0, "raman_active": false, "kinetic_energy": "Ag 97%"}, {"frequency_cm-1": 52, "symmetry": "T2", "relative_intensity": null, "raman_active": true, "kinetic_energy": "Ag 86%"}, {"frequency_cm-1": 52, "symmetry": "E", "relative_intensity": null, "raman_active": true, "kinetic_energy": "Ag 57%, Au 37%"}, {"frequency_cm-1": 57, "symmetry": "T1", "relative_intensity": 0, "raman_active": false, "kinetic_energy": "Ag 57%, Au 37%"}, {"frequency_cm-1": 58, "symmetry": "T2", "relative_intensity": null, "raman_active": true, "kinetic_energy": "Ag 70%, Se 21%"}, {"frequency_cm-1": 66, "symmetry": "A1", "relative_intensity": null, "raman_active": true, "kinetic_energy": "Ag 99%"}, {"frequency_cm-1": 69, "symmetry": "A2", "relative_intensity": null, "raman_active": false, "kinetic_energy": "Ag 98%"}, {"frequency_cm-1": 69, "symmetry": "T1", "relative_intensity": 4, "raman_active": false, "kinetic_energy": "Ag 64%, Au 35%"}, {"frequency_cm-1": 74, "symmetry": "T2", "relative_intensity": null, "raman_active": true, "kinetic_energy": "Ag 65%, Au 33%"}, {"frequency_cm-1": 76, "symmetry": "E", "relative_intensity": null, "raman_active": true, "kinetic_energy": "Ag 51%, Au 34%"}, {"frequency_cm-1": 83, "symmetry": "T2", "relative_intensity": null, "raman_active": true, "kinetic_energy": "Ag 98%"}, {"frequency_cm-1": 87, "symmetry": "T1", "relative_intensity": 5, "raman_active": false, "kinetic_energy": "Ag 87%"}, {"frequency_cm-1": 89, "symmetry": "E", "relative_intensity": null, "raman_active": true, "kinetic_energy": "Se 66%, Ag 30%"}, {"frequency_cm-1": 104, "symmetry": "T1", "relative_intensity": 100, "raman_active": false, "kinetic_energy": "Se 58%, Ag 42%"}, {"frequency_cm-1": 104, "symmetry": "T2", "relative_intensity": null, "raman_active": true, "kinetic_energy": "Ag 94%"}, {"frequency_cm-1": 129, "symmetry": "T1", "relative_intensity": 27, "raman_active": false, "kinetic_energy": "Se 65%, Ag 34%"}, {"frequency_cm-1": 148, "symmetry": "T2", "relative_intensity": null, "raman_active": true, "kinetic_energy": "Se 67%, Ag 33%"}, {"frequency_cm-1": 152, "symmetry": "E", "relative_intensity": null, "raman_active": true, "kinetic_energy": "Se 97%"}, {"frequency_cm-1": 153, "symmetry": "T2", "relative_intensity": null, "raman_active": true, "kinetic_energy": "Se 86%"}, {"frequency_cm-1": 180, "symmetry": "T2", "relative_intensity": null, "raman_active": true, "kinetic_energy": "Se 98%", "motion": "stretches Au–Se"}, {"frequency_cm-1": 184, "symmetry": "A1", "relative_intensity": null, "raman_active": true, "kinetic_energy": "Se 99%", "motion": "stretches Au–Se"}, {"frequency_cm-1": 211, "symmetry": "A2", "relative_intensity": null, "raman_active": false, "kinetic_energy": "Se 59%, Au 41%", "motion": "stretches Au–Se"}, {"frequency_cm-1": 212, "symmetry": "T1", "relative_intensity": 14, "raman_active": false, "kinetic_energy": "Se 58%, Au 41%", "motion": "stretches Au–Se"}]}, "structure": {"cell": {"a": 10.036}, "sites": [["Ag", "24f", 0.3708, 0, 0.25], ["Au", "8a", 0.125, 0.125, 0.125], ["Se", "16e", 0.2675, 0.2675, 0.2675]], "relaxed_in": "r²SCAN", "starting_structure": "a measured one from the Crystallography Open Database"}, "ground_state": {"method": "r²SCAN", "program": "dft", "energy_above_hull_meV_per_atom": 0, "magnetic_order": "none"}, "notes_on_the_results": {"notes": ["By symmetry, the optical modes are 2A1 + 5E + 9T2, seen in Raman spectra alone; 9T1, seen in infrared spectra alone; and 3A2, seen in neither.", "The Born charges, as means over directions and each element's atoms, are 1.53 for Ag, 0.35 for Au and −2.47 for Se. A line's dipole needn't follow from the mean Born charges, since their principal values run from 1.25 to 1.84 for Ag, from −0.25 to 1.55 for Au and from −2.86 to −1.69 for Se. A flat surface's strongest phonon polariton, at which the permittivity is −1, lies at 138 cm⁻¹, and most of its motion is that of lines of higher frequency than the one at 104 cm⁻¹.", "The remaining notes are on the crystal's structure and ground state.", "The ground state's band edges weren't searched for again with spin–orbit coupling, so its gap with that may be too wide."]}, "run_times": {"this_property": ["r²SCAN DFPT Γ-point phonons, permittivity and Born charges with their ground state (24 atoms, 5×5×5 k-mesh, further k-points of its own for the field's response): 10 min on 16 vCPUs (Intel Xeon)."]}}